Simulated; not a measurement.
{"title": "Dissociative adsorption, on bare anatase TiO₂(101): NH₃ dissociates at a bond to H", "sort": "dissociative adsorption", "process": "Steps of this sort occur in chemical vapour and atomic layer deposition. These molecules and this surface are one of many combinations that were calculated for comparison, and need not be a working process.", "equation": "NH₃ → NH₂* + H*", "notation": "A star marks what is bound to the surface.", "surface": "bare anatase TiO₂(101)", "molecules": ["NH₃, ammonia"], "series": [{"series": "on several surfaces: NH₃ dissociates at a bond to H", "what_changes": "the surface", "here": "bare anatase TiO₂(101)"}, {"series": "on bare anatase TiO₂(101): HY dissociates at a bond to H", "what_changes": "the molecule HY", "here": "NH₃"}], "method": {"slab": "The slab was cut from the bulk crystal, with 4 corrugated layers, of which the lowest is held. Its back is bare and relaxed. The cell has r²SCAN+rVV10's own lattice constants. For this record DFT relaxed all but the 36 held atoms of the slab's 144 (Ti₄₈O₉₆), in a periodic cell of 11.33 by 10.25 Å at 90° (1.16 nm²) that is 27.5 Å high. Any DFT that went into making the slab beforehand, as for its lattice constants, was done in our DFT code, another plane-wave PAW code.", "dft": "Plane-wave PAW DFT in VASP 6.6.1, with a cutoff of 500 eV, the Γ point alone, Gaussian smearing of 0.01 eV and a dipole correction. Each gas is one molecule in a box, at the same cutoff. The PAW datasets are VASP's H_GW, N_GW_new, O_GW_new and Ti_sv_GW, whose projectors are applied in real space on slabs. Structures were converged on r²SCAN+rVV10's own forces, to 0.03 eV/Å unless a doubt says otherwise, by our optimiser, in which a learned potential only chooses the next point. Each energy is then a single point from a fresh start, with its total moment held at a whole number. Where a closed shell on a slab had orbitals that polarise easily, or a narrow gap, a start with opposed moments was tried too, and a triplet if that won, if the gap was narrow or, in r²SCAN+rVV10, if one atom had filled and empty levels close together. A molecule with a small gap was tried at other total moments. Other methods began from r²SCAN+rVV10's moments, and on a slab kept an open shell's total. The lowest state is given, and that search can miss a lower one. The values in HSE06-D3(BJ), rev-vdW-DF2 and RPBE are such single points on r²SCAN+rVV10's structures, and not those methods' own minima or saddles. RPBE has no dispersion term, so can put a state that dispersion binds, as it does a large adsorbed molecule, far too high. Short launches in RPBE start each run, seed its spins, and print the charges of r²SCAN+rVV10's orbitals, which they then hold still. Their energies and forces, of which VASP can warn, aren't used.", "search": "Paths were searched with the potential PET-MAD (PET-MAD-S 1.6, learned from r²SCAN without spin), with D3(BJ) added. From 5 choices of reacting atoms it relaxed 190 poses with the bonds half made, tried to climb from 9 of them to saddles, and drove the bonds from 20 other starts, and found 28 paths, repeats included. The choices were of these sorts: with the molecule's H brought to an O atom bonded to two Ti, and its N to a Ti atom bonded to five O, across the bond between those; with the molecule's H brought to an O atom bonded to two Ti, and its N to a Ti atom bonded to five O; with the molecule's H brought to an O atom bonded to three Ti, and its N to a Ti atom bonded to five O, across the bond between those; with the molecule's H brought to an O atom bonded to three Ti, and its N to a Ti atom bonded to five O. A second learned potential made 130 further searches for saddles and relaxed 200 poses of the adsorbed gas. 3 of the lowest paths were then tried in DFT. The record gives one that runs downhill from the gas if there is one, and otherwise the lowest, preferring those without side reactions. Each saddle has a negative curvature in DFT, and was followed down on both sides. A lower path, or another reaction altogether, may exist. Any barrier between the gas and the path's start wasn't searched for in DFT.", "zero_point_terms": "They are harmonic, from the vibrations of 13 atoms at and around the reacting bonds, with all the others held. Each is for r²SCAN+rVV10's own states, and needn't suit a method whose value is between others. DFT's are from central differences of 0.03 Å, which soften the turning of an X–H, so that a free H₂'s or HF's reads up to about 200i cm⁻¹. "}, "known_errors": ["This sort of step missed our check against measurements. Against 2 measured activation energies of water's and methanol's sticking on Si(001), with zero-point terms added, r²SCAN+rVV10 was off by 0.45 eV on average (123% of their mean size), and too low in each. On the same structures the error was 0.27 eV (74%) in HSE06-D3(BJ), 0.33 eV (92%) in rev-vdW-DF2, 0.15 eV (40%) in RPBE. An apparent activation energy of sticking is only a rough measure of the saddle's energy from the gas. No precursor was checked. These checks, and any counts of repeated searches, are from calculations in our DFT code, another code. On our DFT code's structures for 81 cases, VASP's barriers and energies differed from that code's by a mean 0.016 eV in r²SCAN+rVV10 (1.4% of their mean size), by 0.009 eV or less in HSE06-D3(BJ) and RPBE (under 1%), and by 0.031 eV in rev-vdW-DF2 (3%). In the 38 quickest of 64 cases that were repeated whole, r²SCAN+rVV10's values differed by a median 0.013 eV (1%). But three of those searches ended with another path or site, and had values up to fourfold, or 1.5 eV, apart.", "In 97 random steps of this kind, searched with one potential, a second search with twice the tries found a path more than 0.1 eV lower, or one with no barrier, in 16, where barriers averaged 0.9 eV. Three slower ones hadn't ended, and neither search can find a mechanism that wasn't among its routes.", "In our DFT code, a finer k-mesh moved barriers and reaction energies by under 0.01 eV on average (under 1%), and by 0.17 eV at most.", "Energies are electronic ones, extrapolated to no smearing, with no zero-point, thermal or entropy terms and no spin–orbit coupling. They hold for this slab and coverage, and the slab's size wasn't varied for this case."], "reacting_bonds": {"site_and_mechanism": "with the molecule's H brought to an O atom bonded to two Ti, and its N to a Ti atom bonded to five O", "bonds_to_form": ["H146–O139", "N145–Ti135"], "bonds_to_break": ["H146–N145"]}, "outcome": "One saddle was found on the path.", "values": [{"quantity": "barrier", "definition": "The energy of the saddle less that of the path's start.", "eV": {"r²SCAN+rVV10": 1.27, "HSE06-D3(BJ)": 1.34, "rev-vdW-DF2": 1.21, "RPBE": 1.22}, "agreement": "The slab's 3 methods with dispersion span 0.13 eV, or 10% of r²SCAN+rVV10's value.", "zero_point_term_to_add_eV": {"r²SCAN+rVV10": -0.12}}, {"quantity": "saddle's energy from the gas", "definition": "The energy of the saddle less that of the reactants apart. It's negative where the saddle lies below the gas's level.", "eV": {"r²SCAN+rVV10": -0.02, "HSE06-D3(BJ)": 0.08, "rev-vdW-DF2": 0.04, "RPBE": 0.54}, "agreement": "The slab's 3 methods with dispersion lie on both sides of zero, and span 0.10 eV.", "zero_point_term_to_add_eV": {"r²SCAN+rVV10": -0.02}}, {"quantity": "reverse barrier", "definition": "The energy of the saddle less that of the path's end.", "eV": {"r²SCAN+rVV10": 0.03, "HSE06-D3(BJ)": 0.07, "rev-vdW-DF2": 0.0, "RPBE": 0.05}, "agreement": "The slab's 3 methods with dispersion span 0.07 eV.", "zero_point_term_to_add_eV": {"r²SCAN+rVV10": -0.02}}, {"quantity": "adsorption energy", "definition": "The energy of the path's start less that of the reactants apart. It's negative where the gas binds, before it reacts. Only places near the reacting sites were searched.", "eV": {"r²SCAN+rVV10": -1.29, "HSE06-D3(BJ)": -1.26, "rev-vdW-DF2": -1.17, "RPBE": -0.68}, "agreement": "The slab's 3 methods with dispersion agree on the sign, and span 0.12 eV, or 9% of r²SCAN+rVV10's value. RPBE, without dispersion, has the same sign as r²SCAN+rVV10.", "zero_point_term_to_add_eV": {"r²SCAN+rVV10": 0.1}}, {"quantity": "reaction energy", "definition": "The energy of the path's end less that of the reactants apart. It's negative where the step releases energy. The product is the minimum in which this path ends, and may not be the lowest.", "eV": {"r²SCAN+rVV10": -0.05, "HSE06-D3(BJ)": 0.01, "rev-vdW-DF2": 0.04, "RPBE": 0.5}, "agreement": "The slab's 3 methods with dispersion disagree on the sign, and span 0.09 eV. RPBE, without dispersion, has the opposite sign to r²SCAN+rVV10.", "zero_point_term_to_add_eV": {"r²SCAN+rVV10": 0.0}}, {"quantity": "reaction energy to the lowest product found", "definition": "The same equation's energy, to the lowest product of a separate search over sites and conformers, which a learned potential proposed and DFT relaxed. No path to that product was calculated. This case's series take this value. Its route or site, before it relaxed: with the molecule's H brought to an O atom bonded to two Ti, and its N to a Ti atom bonded to five O, across the bond between those. In it Ti133 is bonded to N145, O128, O127, O123, O139 and O109; O139 is bonded to H146, Ti133 and Ti115; N145 is bonded to H148, H147 and Ti133; H146 is bonded to O139.", "eV": {"r²SCAN+rVV10": -0.13, "HSE06-D3(BJ)": -0.12, "rev-vdW-DF2": -0.03, "RPBE": 0.45}, "agreement": "The slab's 3 methods with dispersion agree on the sign, and span 0.10 eV, or 77% of r²SCAN+rVV10's value. RPBE, without dispersion, has the opposite sign to r²SCAN+rVV10."}], "rate_constants": {"about": "log₁₀ of rates in s⁻¹ over one saddle at one site, by harmonic transition-state theory. Each takes its method's energies, and r²SCAN+rVV10's quantum vibrations of the atoms that the zero-point terms cover, with those under 50 cm⁻¹ raised to that. The spread is that of the methods with dispersion. It isn't the whole error, since tunnelling, other paths, anharmonic motion and the other atoms' entropy are left out. None is given where a barrier is too low for the theory, or from a molecule that the method binds by under 3kT. They haven't been checked against measurements, and aren't rates of growth or etching.", "tables": [{"of": "From the gas over the saddle. It's for a free site and an ideal gas at 1 Torr, and holds while adsorbed molecules mostly desorb again. None is given where they would mostly fill the site.", "rates": [{"celsius": 300, "log10_per_second": {"r²SCAN+rVV10": null, "HSE06-D3(BJ)": null, "rev-vdW-DF2": 2.0, "RPBE": -2.5}}, {"celsius": 400, "log10_per_second": {"r²SCAN+rVV10": 2.5, "HSE06-D3(BJ)": 1.7, "rev-vdW-DF2": 2.0, "RPBE": -1.7}, "spread_in_decades": 0.8}]}, {"of": "From the path's start over the saddle. The molecule can desorb instead, so this doesn't rank gases by how readily they react.", "rates": [{"celsius": 100, "log10_per_second": {"r²SCAN+rVV10": -3.7, "HSE06-D3(BJ)": -4.7, "rev-vdW-DF2": -2.9, "RPBE": -3.0}, "spread_in_decades": 1.8}, {"celsius": 200, "log10_per_second": {"r²SCAN+rVV10": -0.4, "HSE06-D3(BJ)": -1.2, "rev-vdW-DF2": 0.2, "RPBE": 0.2}, "spread_in_decades": 1.4}, {"celsius": 300, "log10_per_second": {"r²SCAN+rVV10": 1.8, "HSE06-D3(BJ)": 1.1, "rev-vdW-DF2": 2.3, "RPBE": 2.2}, "spread_in_decades": 1.2}, {"celsius": 400, "log10_per_second": {"r²SCAN+rVV10": 3.3, "HSE06-D3(BJ)": 2.7, "rev-vdW-DF2": 3.7, "RPBE": 3.7}, "spread_in_decades": 1.0}]}, {"of": "Backwards from the path's end over the saddle.", "rates": [{"celsius": 100, "log10_per_second": {"r²SCAN+rVV10": null, "HSE06-D3(BJ)": 11.2, "rev-vdW-DF2": null, "RPBE": 11.6}}, {"celsius": 200, "log10_per_second": {"r²SCAN+rVV10": null, "HSE06-D3(BJ)": 11.3, "rev-vdW-DF2": null, "RPBE": 11.6}}, {"celsius": 300, "log10_per_second": {"r²SCAN+rVV10": null, "HSE06-D3(BJ)": 11.4, "rev-vdW-DF2": null, "RPBE": 11.6}}, {"celsius": 400, "log10_per_second": {"r²SCAN+rVV10": null, "HSE06-D3(BJ)": 11.4, "rev-vdW-DF2": null, "RPBE": 11.6}}]}]}, "notes": ["HSE06-D3(BJ)'s exact exchange is on VASP's coarser grid (PRECFOCK = Fast). "], "states": {"about": "All of these are r²SCAN+rVV10's, unless a key names another method. An atom's number is its place in the cell, and a bonded neighbour is any atom within about 1.3 times the sum of the covalent radii, which at a saddle can be a mere contact. Energies count from the surface before the step, with any arriving gas far away. An imaginary wavenumber is from DFT's curvature along a direction that the optimiser's model gave, so its size is roughly a lower limit. Stiff vibrations are the harmonic ones above 1300 cm⁻¹, of the atoms around the reacting bonds alone. A slab's gap and edges are those of the whole thin slab at its k-points, surface states and underside included, so they aren't the material's own. Where a molecule has no bound empty level, its LUMO is a state of its box. The dipole is the whole cell's, and is positive where its positive end is on top. Bader's charges are from VASP's smooth valence density, in basins that critic2 found, and in tests lay up to 0.23 e from those of our DFT code (about 6% of Si's, and 10% of H's). ", "in_order": [{"state": "the surface before the step", "is": "a minimum", "bonded_neighbours_Å": {"Ti135": "O111 1.77, O141 1.82, O129 1.97, O131 1.97, O122 2.03", "O139": "Ti133 1.82, Ti115 1.83"}, "bader_charges_e": {"Ti135": 2.27, "O139": -1.03}, "gap_eV": {"r²SCAN+rVV10": 2.89, "HSE06-D3(BJ)": 4.04}, "band_edges_from_the_vacuum_eV": {"r²SCAN+rVV10": {"highest_filled": -7.86, "lowest_empty": -4.97}, "HSE06-D3(BJ)": {"highest_filled": -8.58, "lowest_empty": -4.55}}, "dipole_e_Å": 0.0}, {"state": "the arriving gas", "is": "a molecule of NH₃", "lengths_Å": {"H146–N145": 1.01}, "stiff_vibrations_per_cm": [1663, 1665, 3449, 3570, 3574], "bonded_neighbours_Å": {"N145": "H147 1.01, H146 1.01, H148 1.01", "H146": "N145 1.01"}, "bader_charges_e": {"N145": -1.23, "H146": 0.41}, "homo_lumo_gap_eV": {"r²SCAN+rVV10": 6.21, "HSE06-D3(BJ)": 6.75}}, {"state": "the path's start", "is": "a minimum", "energy_eV": -1.29, "lengths_Å": {"H146–O139": 2.38, "N145–Ti135": 2.27, "H146–N145": 1.02}, "stiff_vibrations_per_cm": [1635, 1644, 3401, 3517, 3559], "bonded_neighbours_Å": {"Ti135": "O141 1.83, O111 1.87, O131 1.97, O129 1.98, O122 2.04, N145 2.27", "O139": "Ti133 1.83, Ti115 1.86", "N145": "H148 1.02, H147 1.02, H146 1.02, Ti135 2.27", "H146": "N145 1.02"}, "bader_charges_e": {"Ti135": 2.32, "O139": -1.07, "N145": -1.3, "H146": 0.48, "sum over the atoms from the gas": 0.1}, "gap_eV": {"r²SCAN+rVV10": 2.88, "HSE06-D3(BJ)": 4.03}, "dipole_e_Å": 0.49}, {"state": "the saddle", "is": "a saddle", "energy_eV": -0.02, "lengths_Å": {"H146–O139": 1.05, "N145–Ti135": 2.02, "H146–N145": 1.73}, "angles_deg": {"N145–H146–O139": 161, "H146–N145–Ti135": 107}, "stiff_vibrations_per_cm": [1510, 2328, 3439, 3534], "bonded_neighbours_Å": {"Ti135": "O141 1.83, O131 1.95, O129 1.99, O122 2.06, O111 2.13, N145 2.02", "O139": "H146 1.05, Ti133 1.96, Ti115 2.02", "N145": "H147 1.02, H148 1.02, Ti135 2.02", "H146": "O139 1.05"}, "bader_charges_e": {"Ti135": 2.31, "O139": -1.27, "N145": -1.36, "H146": 0.66, "sum over the atoms from the gas": 0.16}, "gap_eV": {"r²SCAN+rVV10": 2.27, "HSE06-D3(BJ)": 3.31}, "dipole_e_Å": 0.27, "other_bonds_since_the_reactants": "O111–Ti135 lengthened by over a fifth"}, {"state": "the path's end", "is": "a minimum", "energy_eV": -0.05, "lengths_Å": {"H146–O139": 0.98, "N145–Ti135": 1.93, "H146–N145": 2.34}, "stiff_vibrations_per_cm": [1499, 3474, 3518, 3580], "bonded_neighbours_Å": {"Ti135": "O141 1.85, O131 1.95, O129 2.01, O122 2.09, O111 2.18, N145 1.93", "O139": "H146 0.98, Ti133 1.98, Ti115 2.05", "N145": "H147 1.01, H148 1.01, Ti135 1.93", "H146": "O139 0.98"}, "bader_charges_e": {"Ti135": 2.31, "O139": -1.27, "N145": -1.35, "H146": 0.66, "sum over the atoms from the gas": 0.19}, "gap_eV": {"r²SCAN+rVV10": 2.02, "HSE06-D3(BJ)": 3.04}, "dipole_e_Å": 0.31, "other_bonds_since_the_reactants": "O111–Ti135 lengthened by over a fifth"}]}, "structures": {"about": "Positions in Å of the reacting groups and the atoms that hold them, with the vacuum along +z. The slab is periodic in its plane, so two bonded atoms may be printed a cell apart. The minima and saddles are r²SCAN+rVV10's.", "the path's start": "O111 3.77 7.12 16.50; Ti115 1.88 3.84 17.34; O122 3.77 4.23 17.34; O129 1.86 5.66 18.13; O131 5.69 5.66 18.14; Ti133 1.89 1.06 17.93; Ti135 3.77 6.13 18.09; O139 1.93 2.68 18.79; O141 3.77 7.79 18.87; N145 3.73 5.12 20.12; H146 3.20 4.25 20.05; H147 4.66 4.88 20.44; H148 3.29 5.71 20.82", "the saddle": "O111 3.79 7.15 16.54; Ti115 1.90 3.96 17.19; O122 3.78 4.29 17.23; O129 1.84 5.69 18.06; O131 5.69 5.63 18.22; Ti133 1.94 1.06 17.93; Ti135 3.78 6.02 18.35; O139 2.09 2.79 18.83; O141 3.75 7.76 18.93; N145 3.54 4.81 19.95; H146 2.69 3.41 19.41; H147 4.40 4.45 20.36; H148 2.98 5.20 20.70", "the path's end": "O111 3.80 7.15 16.53; Ti115 1.92 3.96 17.21; O122 3.78 4.26 17.30; O129 1.85 5.68 18.11; O131 5.70 5.64 18.20; Ti133 1.92 1.00 17.88; Ti135 3.80 6.04 18.40; O139 2.01 2.73 18.85; O141 3.73 7.82 18.91; N145 3.72 5.11 20.09; H146 2.67 3.12 19.46; H147 4.54 4.70 20.51; H148 3.06 5.38 20.81"}, "run_times": ["search for the step's paths with the learned potential PET-MAD and D3(BJ) (148 atoms): 1,393 s on 16 vCPUs (Intel Xeon).", "first guesses at the step's saddles with the learned potential PET-MAD and D3(BJ) (148 atoms): 316 s on 16 vCPUs (AMD EPYC).", "searches for saddles and their ends with a learned potential, and not DFT, 3 runs (148 atoms): 10 to 111 s each on one shared H100.", "turning groups about their bonds, with no energies: 2 s on 4 vCPUs (Intel Xeon).", "relaxations with a learned potential, and not DFT, 2 runs (148 atoms): 35 to 51 s each on one shared H100.", "checks of the proposed structures with the learned potential PET-MAD and D3(BJ), 2 runs (148 atoms): 40 to 229 s each on 8 vCPUs (AMD EPYC, Intel Xeon).", "r²SCAN+rVV10 relaxation in VASP, with the learned potential PET-MAD choosing the steps, 7 runs (144 to 148 atoms): 799 to 2,531 s each on 32 vCPUs (AMD EPYC, Intel Xeon).", "r²SCAN+rVV10 single point in VASP, after a rough start in RPBE, 10 runs (144 to 148 atoms): 401 to 915 s each on 32 vCPUs (AMD EPYC, Intel Xeon).", "r²SCAN+rVV10 relaxation of a molecule in VASP, with the learned potential PET-MAD choosing the steps (4 atoms): 134 s on 8 vCPUs (AMD EPYC).", "r²SCAN+rVV10 single point of a molecule in VASP, after a rough start in RPBE (4 atoms): 120 s on 8 vCPUs (AMD EPYC).", "r²SCAN+rVV10 search for saddles and their ends in VASP, with the learned potential PET-MAD choosing the steps (148 atoms): 4,989 s on 32 vCPUs (AMD EPYC).", "search for the lowest product with the learned potential PET-MAD and D3(BJ) (148 atoms): 618 s on 16 vCPUs (AMD EPYC).", "rev-vdW-DF2 single point in VASP, after a rough start in RPBE, 5 runs (144 to 148 atoms): 345 to 902 s each on 16 vCPUs (AMD EPYC).", "RPBE single point in VASP, after a rough start in RPBE, 5 runs (144 to 148 atoms): 331 to 828 s each on 16 vCPUs (AMD EPYC).", "HSE06-D3(BJ) single point in VASP, after a rough start in RPBE, 5 runs (144 to 148 atoms): 2,200 to 2,917 s each on 32 vCPUs (AMD EPYC, Intel Xeon).", "rev-vdW-DF2 single point of a molecule in VASP, after a rough start in RPBE (4 atoms): 33 s on 8 vCPUs (Intel Xeon).", "RPBE single point of a molecule in VASP, after a rough start in RPBE (4 atoms): 15 s on 8 vCPUs (Intel Xeon).", "HSE06-D3(BJ) single point of a molecule in VASP, after a rough start in RPBE (4 atoms): 26 s on 8 vCPUs (Intel Xeon).", "r²SCAN+rVV10 force constants by finite differences in VASP, 4 runs (144 to 148 atoms): 9,139 to 13,945 s each on 32 vCPUs (AMD EPYC, Intel Xeon).", "r²SCAN+rVV10 force constants by finite differences in VASP (4 atoms): 578 s on 8 vCPUs (Intel Xeon)."]}